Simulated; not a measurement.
{"pair": "Se–Se", "atomic_numbers": [34, 34], "series": ["Short-range repulsion between Se and another atom", "Short-range repulsion between two atoms of one element"], "about": "The energy of two neutral atoms as they're pushed together, over that of the separate atoms in the same method. It sets how an ion scatters and slows in plasma etching, sputtering and implantation. Each value is that of the lowest electronic state found with the nuclei at rest. A real collision can be too fast to stay in that state, and can eject electrons, and in a solid the neighbours change the last few eV.", "method": "All-electron calculations in PySCF, spin-unrestricted, with scalar relativity (spin-free X2C), Gaussian nuclei, density fitting and no spin–orbit coupling. The basis is Dyall's uncontracted all-electron triple-zeta one, to which we added even-tempered diffuse functions, and d and f functions in its gaps. It has no counterpoise correction. Of the functionals, r²SCAN is the main one, and only ωB97M-V has a term for dispersion.", "search": "At each distance r²SCAN searched the spins and the numbers of filled σ, π, δ and φ orbitals, in the like double-zeta basis, with real orbitals and the symmetry C2v. It moved one electron at a time, tried the neighbouring distances' configurations and orbitals, and tried opposite spins on the two atoms. The other methods ranked up to twelve of its configurations within 2 eV of its lowest, in that basis. Its own lowest few and each of theirs were then run in the triple-zeta basis, where each method gives its lowest. They all start from r²SCAN's orbitals, so they can miss a state that it puts higher or lacks, as where Hartree–Fock would part the two spins further, or slide into another of the same symmetry. No solution's stability was tested, so one may be a saddle point, and too high. For each free atom, up to eight within 2 eV were run in every method. A d-block atom was also run from every high-spin filling of its s and d orbitals, and of their hybrids. Under about 100 eV, Hartree–Fock then made a like search of its own for the pair, and gives the lower of its two results. MP2 and CCSD(T) weren't run on that search's states.", "correlated_methods": "CCSD(T) is unrestricted MP2 in the triple-zeta basis, plus the difference between CCSD(T) and MP2 in the double-zeta one, without its highest empty orbitals. For the pair it's the lowest over the configurations that are lowest in r²SCAN, ωB97M-V or MP2. A run with an amplitude over 0.6 has broken down, and isn't counted, for the pair or for an atom. CCSD(T) also needs the same Hartree–Fock determinant in both bases. So under 100 eV it isn't given where a jump in the difference between their MP2 correlation energies suggests otherwise, as at about 0.2% of points. MP2 and CCSD(T) correlate the outer 32 of the 68 electrons, and are given only at distances where a gap still lies between those and the rest. In MP2 tests of four heavy pairs that freeze shallow shells, that raised the repulsion by up to 4% at 20 to 110 eV, and by up to 16% at a few eV.", "formulas": "ZBL, Kr–C and Molière aren't calculations of this pair. They're the general screened Coulomb formulas that simulators of sputtering and implantation use, with the last two on Firsov's screening length, as in SDTrimSP's manual (Mutzke et al., report IPP 2019-02).", "numerical_checks": "A sample of 89 pairs was searched again, about twice as widely. Atoms with open d shells are the hardest to search, and there is one such atom in 39 of those pairs, and two in 14. Of the sample's 1845 distances, the second search was over 0.05 eV lower at 5 (at worst by 0.08 eV, for Mg–La at 2.2 Å, or 4% of its energy of 2.11 eV), and the first at 4 (at worst by 0.12 eV, for Br–Zr at 2 Å, or 7.1% of its energy of -1.67 eV). At 24 test geometries of 12 pairs, a much finer grid, exact integrals on the same density, and dropping fewer nearly dependent functions each moved r²SCAN's repulsion by at most 0.004 eV, and at most 0.7%.", "lab_check": "This sort of pair hasn't been checked against measurements, which we have only for pairs of noble gases. Pairs of noble gases missed our check against 26 curves of 14 pairs, which were fitted to the scattering of fast beams between 1954 and 1974, and mostly come from one review (Leonas, Sov. Phys. Usp. 15, 266 (1973)). At the middles of those curves, from 0.4 to 78 eV, r²SCAN's closest approach is off by a mean 5.4% (the mark was 5%, the signed mean is +3.7% and the worst 13%), CCSD(T)'s by 5.4% and the ZBL formula's by 9.7%. In its changes between pairs, of a mean 0.61 Å, r²SCAN is off by 21% (the mark was a third), with the right sign in 219 of the 222 over 0.1 Å.", "free_atoms_in_r²SCAN": {"Se": {"spin": 2, "highest_filled_level_eV": -5.98}}, "energies_eV": [{"distance_Å": 0.25, "r²SCAN": 11679.9, "LDA": 11655.6, "PBE0": 11673.6, "ωB97M-V": 11680.0, "Hartree–Fock": 11686.9, "ZBL": 11783.3, "Kr–C": 11541.0, "Molière": 11591.0}, {"distance_Å": 0.3, "r²SCAN": 7526.4, "LDA": 7508.0, "PBE0": 7521.7, "ωB97M-V": 7526.8, "Hartree–Fock": 7533.0, "ZBL": 7615.9, "Kr–C": 7504.6, "Molière": 7818.0}, {"distance_Å": 0.35, "r²SCAN": 5026.3, "LDA": 5012.0, "PBE0": 5023.3, "ωB97M-V": 5027.5, "Hartree–Fock": 5032.7, "ZBL": 5139.7, "Kr–C": 5082.8, "Molière": 5517.6}, {"distance_Å": 0.4, "r²SCAN": 3515.0, "LDA": 3501.9, "PBE0": 3514.0, "ωB97M-V": 3517.3, "Hartree–Fock": 3528.8, "ZBL": 3587.7, "Kr–C": 3551.6, "Molière": 4019.7}, {"distance_Å": 0.45, "r²SCAN": 2508.2, "LDA": 2496.3, "PBE0": 2506.4, "ωB97M-V": 2509.4, "Hartree–Fock": 2517.3, "ZBL": 2573.2, "Kr–C": 2544.6, "Molière": 2996.0}, {"distance_Å": 0.5, "r²SCAN": 1831.5, "LDA": 1821.4, "PBE0": 1829.6, "ωB97M-V": 1832.2, "Hartree–Fock": 1837.2, "ZBL": 1886.9, "Kr–C": 1861.5, "Molière": 2270.9}, {"distance_Å": 0.6, "r²SCAN": 1049.5, "LDA": 1042.7, "PBE0": 1049.1, "ωB97M-V": 1051.2, "Hartree–Fock": 1056.1, "ZBL": 1068.7, "Kr–C": 1047.4, "Molière": 1352.0}, {"distance_Å": 0.7, "r²SCAN": 580.5, "LDA": 575.6, "PBE0": 580.4, "ωB97M-V": 581.7, "Hartree–Fock": 584.4, "MP2": 580.0, "CCSD(T)": 580.7, "ZBL": 637.8, "Kr–C": 620.9, "Molière": 831.5}, {"distance_Å": 0.8, "r²SCAN": 337.4, "LDA": 333.7, "PBE0": 337.6, "ωB97M-V": 338.6, "Hartree–Fock": 340.8, "MP2": 336.7, "CCSD(T)": 337.4, "ZBL": 395.7, "Kr–C": 382.7, "Molière": 522.9}, {"distance_Å": 0.9, "r²SCAN": 207.4, "LDA": 204.4, "PBE0": 207.7, "ωB97M-V": 208.5, "Hartree–Fock": 210.8, "MP2": 206.8, "CCSD(T)": 207.6, "ZBL": 253.0, "Kr–C": 242.9, "Molière": 334.3}, {"distance_Å": 1.0, "r²SCAN": 132.6, "LDA": 129.9, "PBE0": 132.8, "ωB97M-V": 133.5, "Hartree–Fock": 136.0, "MP2": 132.1, "CCSD(T)": 132.9, "ZBL": 165.8, "Kr–C": 157.6, "Molière": 216.4}, {"distance_Å": 1.1, "r²SCAN": 86.03, "LDA": 83.65, "PBE0": 86.27, "ωB97M-V": 86.81, "Hartree–Fock": 89.46, "MP2": 85.63, "CCSD(T)": 86.42, "ZBL": 111.0, "Kr–C": 104.0, "Molière": 141.5}, {"distance_Å": 1.2, "r²SCAN": 55.49, "LDA": 53.35, "PBE0": 55.68, "ωB97M-V": 56.14, "Hartree–Fock": 58.77, "MP2": 55.15, "CCSD(T)": 55.92, "ZBL": 75.75, "Kr–C": 69.55, "Molière": 93.34}, {"distance_Å": 1.3, "r²SCAN": 34.91, "LDA": 33.0, "PBE0": 35.06, "ωB97M-V": 35.46, "Hartree–Fock": 37.95, "MP2": 34.63, "CCSD(T)": 35.33, "ZBL": 52.56, "Kr–C": 46.98, "Molière": 61.98}, {"distance_Å": 1.4, "r²SCAN": 20.96, "LDA": 19.28, "PBE0": 21.1, "ωB97M-V": 21.45, "Hartree–Fock": 23.77, "MP2": 20.77, "CCSD(T)": 21.39, "ZBL": 37.04, "Kr–C": 32.0, "Molière": 41.41}, {"distance_Å": 1.5, "r²SCAN": 11.6, "LDA": 10.1, "PBE0": 11.72, "ωB97M-V": 12.04, "Hartree–Fock": 14.21, "MP2": 11.49, "CCSD(T)": 12.03, "ZBL": 26.48, "Kr–C": 21.94, "Molière": 27.8}, {"distance_Å": 1.6, "r²SCAN": 5.395, "LDA": 4.052, "PBE0": 5.519, "ωB97M-V": 5.812, "Hartree–Fock": 7.863, "MP2": 5.377, "CCSD(T)": 5.842, "ZBL": 19.18, "Kr–C": 15.13, "Molière": 18.75}, {"distance_Å": 1.8, "r²SCAN": -1.141, "LDA": -2.299, "PBE0": -1.012, "ωB97M-V": -0.732, "Hartree–Fock": 1.205, "MP2": -1.007, "CCSD(T)": -0.666, "ZBL": 10.42, "Kr–C": 7.287, "Molière": 8.627}, {"distance_Å": 2.0, "r²SCAN": -3.452, "LDA": -4.534, "PBE0": -3.305, "ωB97M-V": -3.001, "Hartree–Fock": -1.061, "MP2": -3.202, "CCSD(T)": -2.952, "ZBL": 5.887, "Kr–C": 3.558, "Molière": 4.019}], "closest_approach": {"about": "The turning point of a head-on collision with that energy in the centre-of-mass frame, by interpolating each method's energies.", "values": [{"energy_eV": 1, "distance_Å": {"r²SCAN": 1.71, "LDA": 1.673, "PBE0": 1.714, "ωB97M-V": 1.724, "Hartree–Fock": 1.811, "MP2": 1.712, "CCSD(T)": 1.726, "ZBL": 2.692, "Kr–C": 2.361, "Molière": 2.371}, "formulas'_errors_in_%_of_r²SCAN's_distance": {"ZBL": 57.4, "Kr–C": 38.1, "Molière": 38.6}, "of_the_methods_but_Hartree–Fock": {"spread_in_%_of_r²SCAN's_distance": 3.1, "against_ZBL": "all stop the atoms closer together"}}, {"energy_eV": 3, "distance_Å": {"r²SCAN": 1.653, "LDA": 1.623, "PBE0": 1.657, "ωB97M-V": 1.664, "Hartree–Fock": 1.723, "MP2": 1.654, "CCSD(T)": 1.665, "ZBL": 2.251, "Kr–C": 2.048, "Molière": 2.077}, "formulas'_errors_in_%_of_r²SCAN's_distance": {"ZBL": 36.2, "Kr–C": 23.9, "Molière": 25.6}, "of_the_methods_but_Hartree–Fock": {"spread_in_%_of_r²SCAN's_distance": 2.5, "against_ZBL": "all stop the atoms closer together"}}, {"energy_eV": 10, "distance_Å": {"r²SCAN": 1.522, "LDA": 1.501, "PBE0": 1.524, "ωB97M-V": 1.528, "Hartree–Fock": 1.562, "MP2": 1.521, "CCSD(T)": 1.528, "ZBL": 1.814, "Kr–C": 1.713, "Molière": 1.762}, "formulas'_errors_in_%_of_r²SCAN's_distance": {"ZBL": 19.2, "Kr–C": 12.5, "Molière": 15.8}, "of_the_methods_but_Hartree–Fock": {"spread_in_%_of_r²SCAN's_distance": 1.8, "against_ZBL": "all stop the atoms closer together"}}, {"energy_eV": 30, "distance_Å": {"r²SCAN": 1.331, "LDA": 1.319, "PBE0": 1.332, "ωB97M-V": 1.334, "Hartree–Fock": 1.351, "MP2": 1.329, "CCSD(T)": 1.334, "ZBL": 1.462, "Kr–C": 1.417, "Molière": 1.481}, "formulas'_errors_in_%_of_r²SCAN's_distance": {"ZBL": 9.9, "Kr–C": 6.5, "Molière": 11.3}, "of_the_methods_but_Hartree–Fock": {"spread_in_%_of_r²SCAN's_distance": 1.2, "against_ZBL": "all stop the atoms closer together"}}, {"energy_eV": 100, "distance_Å": {"r²SCAN": 1.065, "LDA": 1.059, "PBE0": 1.066, "ωB97M-V": 1.067, "Hartree–Fock": 1.073, "MP2": 1.064, "CCSD(T)": 1.066, "ZBL": 1.127, "Kr–C": 1.11, "Molière": 1.183}, "formulas'_errors_in_%_of_r²SCAN's_distance": {"ZBL": 5.8, "Kr–C": 4.2, "Molière": 11.1}, "of_the_methods_but_Hartree–Fock": {"spread_in_%_of_r²SCAN's_distance": 0.7, "against_ZBL": "all stop the atoms closer together"}}, {"energy_eV": 300, "distance_Å": {"r²SCAN": 0.823, "LDA": 0.821, "PBE0": 0.823, "ωB97M-V": 0.824, "Hartree–Fock": 0.826, "MP2": 0.823, "CCSD(T)": 0.823, "ZBL": 0.861, "Kr–C": 0.853, "Molière": 0.925}, "formulas'_errors_in_%_of_r²SCAN's_distance": {"ZBL": 4.6, "Kr–C": 3.6, "Molière": 12.3}, "of_the_methods_but_Hartree–Fock": {"spread_in_%_of_r²SCAN's_distance": 0.4, "against_ZBL": "all stop the atoms closer together"}}, {"energy_eV": 1000, "distance_Å": {"r²SCAN": 0.608, "LDA": 0.607, "PBE0": 0.608, "ωB97M-V": 0.609, "Hartree–Fock": 0.609, "ZBL": 0.612, "Kr–C": 0.609, "Molière": 0.661}, "formulas'_errors_in_%_of_r²SCAN's_distance": {"ZBL": 0.7, "Kr–C": 0.0, "Molière": 8.7}, "of_the_methods_but_Hartree–Fock": {"spread_in_%_of_r²SCAN's_distance": 0.2, "against_ZBL": "all stop the atoms closer together"}}, {"energy_eV": 3000, "distance_Å": {"r²SCAN": 0.4231, "LDA": 0.4225, "PBE0": 0.423, "ωB97M-V": 0.4232, "Hartree–Fock": 0.4237, "ZBL": 0.4265, "Kr–C": 0.4249, "Molière": 0.4498}, "formulas'_errors_in_%_of_r²SCAN's_distance": {"ZBL": 0.8, "Kr–C": 0.4, "Molière": 6.3}, "of_the_methods_but_Hartree–Fock": {"spread_in_%_of_r²SCAN's_distance": 0.2, "against_ZBL": "all stop the atoms closer together"}}]}, "momentum_transfer_cross_section": {"about": "The classical scattering integral of 1 − cos θ over the impact area, at that energy in the centre-of-mass frame, by our own quadrature. A calculated curve counts only where it's positive, so the pair's attraction is left out. The nuclear stopping is the energy that the moving atom loses to one at rest, integrated over the impact area, and so is that area times half its loss in a head-on collision. It's for the elements' mean masses, and leaves out electronic stopping.", "values": [{"energy_eV": 100, "area_Å²": {"r²SCAN": 4.18, "LDA": 4.13, "PBE0": 4.19, "ωB97M-V": 4.2, "Hartree–Fock": 4.26, "MP2": 4.17, "CCSD(T)": 4.19, "ZBL": 4.67, "Kr–C": 4.5, "Molière": 5.05}, "formulas'_errors_in_%_of_r²SCAN's_area": {"ZBL": 11.7, "Kr–C": 7.7, "Molière": 20.7}, "nuclear_stopping": {"Se on Se": {"energy_in_the_laboratory_eV": 200, "eV_Å²": {"r²SCAN": 418.0, "ZBL": 467.0}}}}, {"energy_eV": 300, "area_Å²": {"r²SCAN": 2.56, "LDA": 2.55, "PBE0": 2.57, "ωB97M-V": 2.57, "Hartree–Fock": 2.58, "MP2": 2.56, "CCSD(T)": 2.57, "ZBL": 2.8, "Kr–C": 2.75, "Molière": 3.19}, "formulas'_errors_in_%_of_r²SCAN's_area": {"ZBL": 9.2, "Kr–C": 7.0, "Molière": 24.4}, "nuclear_stopping": {"Se on Se": {"energy_in_the_laboratory_eV": 600, "eV_Å²": {"r²SCAN": 769.0, "ZBL": 840.0}}}}, {"energy_eV": 1000, "area_Å²": {"r²SCAN": 1.41, "LDA": 1.41, "PBE0": 1.41, "ωB97M-V": 1.41, "Hartree–Fock": 1.41, "ZBL": 1.47, "Kr–C": 1.45, "Molière": 1.73}, "formulas'_errors_in_%_of_r²SCAN's_area": {"ZBL": 4.5, "Kr–C": 3.1, "Molière": 22.4}, "nuclear_stopping": {"Se on Se": {"energy_in_the_laboratory_eV": 2000, "eV_Å²": {"r²SCAN": 1410.0, "ZBL": 1470.0}}}}, {"energy_eV": 3000, "area_Å²": {"r²SCAN": 0.737, "LDA": 0.735, "PBE0": 0.737, "ωB97M-V": 0.737, "Hartree–Fock": 0.739, "ZBL": 0.748, "Kr–C": 0.741, "Molière": 0.858}, "formulas'_errors_in_%_of_r²SCAN's_area": {"ZBL": 1.4, "Kr–C": 0.6, "Molière": 16.4}, "nuclear_stopping": {"Se on Se": {"energy_in_the_laboratory_eV": 6000, "eV_Å²": {"r²SCAN": 2210.0, "ZBL": 2240.0}}}}]}, "electronic_states": {"about": "In r²SCAN. The screening is the energy as a share of the bare nuclei's repulsion. The spin is the excess of electrons with one spin over those with the other, or 2S. Where S² is well over S(S + 1), the determinant mixes several spin states, and its spin needn't be the true ground state's. Other methods' spins are given where their lowest configuration's differs. A dipole is positive if the second atom's end is. The next configuration's energy is over the lowest's, and is given only where one that was run lies within 1 eV. It has to differ in its numbers of σ, π, δ or φ electrons, or of doubly filled orbitals.", "values": [{"distance_Å": 0.25, "screening": 0.175, "electrons": "26 σ, 30 π, 12 δ", "spin": 2, "S²": 2.0, "highest_filled_level_eV": -3.27, "next_configuration_eV": 0.03, "starts_tried": 11}, {"distance_Å": 0.3, "screening": 0.136, "electrons": "28 σ, 28 π, 12 δ", "spin": 0, "S²": 0.0, "highest_filled_level_eV": -3.27, "starts_tried": 11}, {"distance_Å": 0.35, "screening": 0.106, "electrons": "28 σ, 28 π, 12 δ", "spin": 0, "S²": 0.0, "highest_filled_level_eV": -4.26, "starts_tried": 7}, {"distance_Å": 0.4, "screening": 0.0845, "electrons": "28 σ, 28 π, 12 δ", "spin": 0, "S²": 0.0, "highest_filled_level_eV": -6.22, "starts_tried": 7}, {"distance_Å": 0.45, "screening": 0.0678, "electrons": "28 σ, 28 π, 12 δ", "spin": 0, "S²": 0.0, "highest_filled_level_eV": -3.62, "starts_tried": 16}, {"distance_Å": 0.5, "screening": 0.055, "electrons": "28 σ, 28 π, 12 δ", "spin": 0, "S²": 0.0, "highest_filled_level_eV": -2.94, "spin_in_other_methods": {"Hartree–Fock": 4}, "next_configuration_eV": 0.08, "starts_tried": 22}, {"distance_Å": 0.6, "screening": 0.0378, "electrons": "29 σ, 30 π, 9 δ", "spin": 4, "S²": 6.01, "highest_filled_level_eV": -3.51, "starts_tried": 19}, {"distance_Å": 0.7, "screening": 0.0244, "electrons": "30 σ, 30 π, 8 δ", "spin": 2, "S²": 2.02, "highest_filled_level_eV": -3.06, "starts_tried": 20}, {"distance_Å": 0.8, "screening": 0.0162, "electrons": "30 σ, 30 π, 8 δ", "spin": 2, "S²": 2.01, "highest_filled_level_eV": -3.08, "starts_tried": 17}, {"distance_Å": 0.9, "screening": 0.0112, "electrons": "30 σ, 30 π, 8 δ", "spin": 2, "S²": 2.01, "highest_filled_level_eV": -3.16, "starts_tried": 15}, {"distance_Å": 1.0, "screening": 0.00796, "electrons": "30 σ, 30 π, 8 δ", "spin": 2, "S²": 2.01, "highest_filled_level_eV": -3.27, "starts_tried": 14}, {"distance_Å": 1.1, "screening": 0.00569, "electrons": "30 σ, 30 π, 8 δ", "spin": 2, "S²": 2.01, "highest_filled_level_eV": -3.41, "starts_tried": 10}, {"distance_Å": 1.2, "screening": 0.004, "electrons": "30 σ, 30 π, 8 δ", "spin": 2, "S²": 2.01, "highest_filled_level_eV": -3.57, "starts_tried": 25}, {"distance_Å": 1.3, "screening": 0.00273, "electrons": "30 σ, 30 π, 8 δ", "spin": 2, "S²": 2.01, "highest_filled_level_eV": -3.77, "starts_tried": 26}, {"distance_Å": 1.4, "screening": 0.00176, "electrons": "30 σ, 30 π, 8 δ", "spin": 2, "S²": 2.01, "highest_filled_level_eV": -4.01, "starts_tried": 24}, {"distance_Å": 1.5, "screening": 0.00104, "electrons": "30 σ, 30 π, 8 δ", "spin": 2, "S²": 2.01, "highest_filled_level_eV": -4.27, "starts_tried": 24}, {"distance_Å": 1.6, "screening": 0.000519, "electrons": "30 σ, 30 π, 8 δ", "spin": 2, "S²": 2.01, "highest_filled_level_eV": -4.54, "starts_tried": 24}, {"distance_Å": 1.8, "screening": -0.000123, "electrons": "30 σ, 30 π, 8 δ", "spin": 2, "S²": 2.01, "highest_filled_level_eV": -5.09, "starts_tried": 24}, {"distance_Å": 2.0, "screening": -0.000415, "electrons": "30 σ, 30 π, 8 δ", "spin": 2, "S²": 2.01, "highest_filled_level_eV": -5.59, "starts_tried": 26}]}, "convergence_with_the_basis": [{"distance_Å": 0.45, "r²SCAN_eV": {"double_zeta": 2531.9, "triple_zeta": 2508.2, "quadruple_zeta": 2505.7}, "triple_over_quadruple_in_%": 0.1}, {"distance_Å": 0.8, "r²SCAN_eV": {"double_zeta": 339.1, "triple_zeta": 337.4, "quadruple_zeta": 336.7}, "triple_over_quadruple_in_%": 0.2}, {"distance_Å": 1.3, "r²SCAN_eV": {"double_zeta": 35.06, "triple_zeta": 34.91, "quadruple_zeta": 34.84}, "triple_over_quadruple_in_%": 0.2}, {"distance_Å": 1.6, "r²SCAN_eV": {"double_zeta": 5.466, "triple_zeta": 5.395, "quadruple_zeta": 5.376}, "triple_over_quadruple_in_%": 0.3}], "against_VASP": {"about": "How close VASP's PAW files can come. These are other runs than those above: r²SCAN without spin and with Fermi smearing of 0.3 eV, for the pair and its atoms, so that both codes treat spin and occupations alike. The values are free energies. VASP had its PBE-made files, a cubic box of 11 Å and the stated cutoff. Its error is against PySCF with all electrons, and includes those of its frozen cores, its overlapping spheres, its cutoff and its box, and that of PySCF's basis. The box's reached 3.5% in tests with Cs, at 3 eV. VASP's error is given as a percentage only where the all-electron repulsion is over 3 eV. A null is a run that didn't converge or finish, as VASP's may not where its spheres overlap far.", "values": [{"distance_Å": 0.9, "all_electrons_eV": 207.2, "VASP_eV": {"Se at 400 eV": 191.3, "Se_sv_GW at 900 eV": 297.9}, "error_in_%": {"Se at 400 eV": -7.6, "Se_sv_GW at 900 eV": 43.8}}, {"distance_Å": 1.0, "all_electrons_eV": 132.3, "VASP_eV": {"Se at 400 eV": 136.7, "Se_sv_GW at 900 eV": 163.3}, "error_in_%": {"Se at 400 eV": 3.4, "Se_sv_GW at 900 eV": 23.5}}, {"distance_Å": 1.1, "all_electrons_eV": 85.72, "VASP_eV": {"Se at 400 eV": 94.03, "Se_sv_GW at 900 eV": 93.84}, "error_in_%": {"Se at 400 eV": 9.7, "Se_sv_GW at 900 eV": 9.5}}, {"distance_Å": 1.2, "all_electrons_eV": 55.17, "VASP_eV": {"Se at 400 eV": 61.79, "Se_sv_GW at 900 eV": 56.2}, "error_in_%": {"Se at 400 eV": 12.0, "Se_sv_GW at 900 eV": 1.9}}, {"distance_Å": 1.3, "all_electrons_eV": 34.58, "VASP_eV": {"Se at 400 eV": 38.57, "Se_sv_GW at 900 eV": 34.17}, "error_in_%": {"Se at 400 eV": 11.5, "Se_sv_GW at 900 eV": -1.2}}, {"distance_Å": 1.4, "all_electrons_eV": 20.63, "VASP_eV": {"Se at 400 eV": 22.63, "Se_sv_GW at 900 eV": 20.3}, "error_in_%": {"Se at 400 eV": 9.7, "Se_sv_GW at 900 eV": -1.6}}, {"distance_Å": 1.5, "all_electrons_eV": 11.25, "VASP_eV": {"Se at 400 eV": 12.12, "Se_sv_GW at 900 eV": 11.14}, "error_in_%": {"Se at 400 eV": 7.7, "Se_sv_GW at 900 eV": -0.9}}, {"distance_Å": 1.6, "all_electrons_eV": 5.034, "VASP_eV": {"Se at 400 eV": 5.371, "Se_sv_GW at 900 eV": 5.01}, "error_in_%": {"Se at 400 eV": 6.7, "Se_sv_GW at 900 eV": -0.5}}, {"distance_Å": 1.8, "all_electrons_eV": -1.528, "VASP_eV": {"Se at 400 eV": -1.49, "Se_sv_GW at 900 eV": -1.541}}, {"distance_Å": 2.0, "all_electrons_eV": -3.868, "VASP_eV": {"Se at 400 eV": -3.882, "Se_sv_GW at 900 eV": -3.885}}, {"distance_Å": 2.2, "all_electrons_eV": -4.292, "VASP_eV": {"Se at 400 eV": -4.309, "Se_sv_GW at 900 eV": -4.309}}]}, "run_times": ["a free atom's levels in PySCF, in r²SCAN and then Hartree–Fock, to choose its frozen core (1 atoms): 7 s on 16 vCPUs (AMD EPYC).", "all-electron runs of a free atom in PySCF: a search of its configurations in r²SCAN, and then LDA, PBE0, ωB97M-V, Hartree–Fock, MP2 and CCSD(T) (1 atoms): 25 s on 16 vCPUs (AMD EPYC).", "all-electron runs of the pair at each distance in PySCF: a search of its configurations in r²SCAN, and then LDA, PBE0, ωB97M-V, Hartree–Fock, MP2 and CCSD(T) (2 atoms): 3,240 s on 32 vCPUs (AMD EPYC).", "a search of the pair's configurations, in all-electron Hartree–Fock in PySCF (2 atoms): 425 s on 16 vCPUs (AMD EPYC).", "all-electron r²SCAN single points without spin in PySCF, of the pair and its atoms (2 atoms): 121 s on 16 vCPUs (AMD EPYC)."]}